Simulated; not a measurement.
{"formula": "PdAs2", "space_group": "Pa-3", "property": "Seebeck coefficient against doping and temperature", "of": {"carriers": "electrons"}, "method": {"name": "Boltzmann equation at a constant relaxation time, on HSE06's bands with spin–orbit coupling, as our own script fitted them to its levels and r²SCAN's", "program": "The DFT code and BoltzTraP2 26.3.1", "known_error": "In our tests on five undoped semimetals at 300 K, it had the wrong sign in two, and missed the measured coefficients by 8 to 79 μV/K, while it gave another, Fe₂VAl, a false gap of about 1 eV. In later tests with the DFT code on ScAs and WSi₂, whose bands overlap by over 1 eV, it had the right signs, and missed their small coefficients by up to 7 μV/K. Our only test on a doped crystal whose bands overlap by over 0.1 eV in r²SCAN was Cu₃SbSe₄, which is really a semiconductor, and there it missed measured coefficients by up to 370 μV/K."}, "notes": ["BoltzTraP2 interpolated the bands from 637 k-points that symmetry leaves distinct, and misses further points near the edges by about 3 meV.", "Each mass is that of one parabolic band with as many electrons and the same conductivity or Seebeck coefficient. Those are of the electrons alone, and count the undoped crystal's own among them.", "While one sign of carrier conducts, the coefficient depends on how the relaxation time changes with energy, and not on its length. The second set of values has scattering in proportion to the density of states, which in doped crystals missed measurements by more, nearly always falling short, and sometimes had the wrong sign. Among undoped semimetals it had the measured sign in CoSi, NbP, NbAs, TaAs and ScAs, but on r²SCAN's bands not in Fe₂VAl.", "Doping only moves the Fermi level in the static crystal's bands, which is crude at 10²¹ per cm³. Phonon drag and polarons are left out, and whether the crystal can be so doped or so heated isn't calculated."], "caution": "Some of these results are doubtful; see the notes after them.", "values": {"net_doping_per_cm3": [1e+18, 1e+19, 1e+20, 1e+21], "seebeck_coefficient_microvolt_per_K": {"300 K": [14, 14, 10, -30], "600 K": [25, 24, 17, -44], "900 K": [30, 29, 21, -47]}, "seebeck_coefficient_with_scattering_by_density_of_states_microvolt_per_K": {"300 K": [14, 13, 10, -18], "600 K": [10, 10, 6, -24], "900 K": [4, 3, 1, -22]}, "conductivity_over_relaxation_time_1e18_per_ohm_m_s": {"300 K": [64, 64, 62, 82], "600 K": [71, 71, 70, 86], "900 K": [83, 83, 82, 94]}, "undoped_seebeck_coefficient_microvolt_per_K": {"300 K": 14, "600 K": 25, "900 K": 30}, "undoped_seebeck_coefficient_with_scattering_by_density_of_states_microvolt_per_K": {"300 K": 14, "600 K": 10, "900 K": 4}, "undoped_conductivity_over_relaxation_time_1e18_per_ohm_m_s": {"300 K": 64, "600 K": 71, "900 K": 83}, "undoped_carriers_of_each_sign_per_cm3": {"300 K": 2.5e+20, "600 K": 3.1e+20, "900 K": 4.1e+20}, "fermi_level_above_the_conduction_band_bottom_eV": {"300 K": [0.26, 0.26, 0.27, 0.43], "600 K": [0.26, 0.26, 0.27, 0.43], "900 K": [0.26, 0.26, 0.28, 0.42]}, "conductivity_mass_in_electron_masses": {"300 K": [0.26, 0.26, 0.27, 0.35], "600 K": [0.29, 0.29, 0.29, 0.36], "900 K": [0.32, 0.32, 0.32, 0.37]}, "seebeck_mass_in_electron_masses": {"300 K": [0.83, 0.84, 0.88, 1.1], "600 K": [0.89, 0.9, 0.92, 1.1], "900 K": [0.98, 0.98, 0.99, 1.1]}, "highest_power_factor_over_relaxation_time_1e10_W_per_m_K2_s": {"300 K": 7.2, "600 K": 17, "900 K": 21}, "doping_at_that_power_factor_per_cm3": {"300 K": 1e+21, "600 K": 1e+21, "900 K": 1e+21}, "seebeck_coefficient_at_that_power_factor_microvolt_per_K": {"300 K": -30, "600 K": -44, "900 K": -47}, "overlap_of_these_bands_eV": 0.39}, "structure": {"cell": {"a": 6.028}, "sites": [["Pd", "4a", 0, 0, 0], ["As", "8c", 0.3841, 0.3841, 0.3841]], "relaxed_in": "r²SCAN", "starting_structure": "a measured one from the Crystallography Open Database"}, "ground_state": {"method": "r²SCAN", "program": "dft", "energy_above_hull_meV_per_atom": 0, "magnetic_order": "none"}, "notes_on_the_results": {"notes": ["The bands are r²SCAN's, corrected by a fit to HSE06's own levels at 34 k-points. Near the edges the fit misses a point that is left out of it by about 4 meV, on average.", "The bands have an overlap of 0.39 eV, against an overlap of 0.45 eV in r²SCAN with spin–orbit coupling. A narrow gap or an overlap can change much with the method, and these results with it.", "Within 0.3 eV of their bottom, the conduction bands have minima at R (one valley, shared by 3 bands), at R (one valley, 0.08 eV higher), at Γ (one valley, shared by 2 bands, 0.14 eV higher) and at Γ (one valley, 0.21 eV higher). Valleys with a barrier of under 15 meV between them count as one.", "If the real crystal has a gap, even HSE06 may leave it too narrow or closed, since the structure was relaxed without one, which can move the bonds that set it.", "The undoped crystal's own electrons and holes change the coefficient by 10 μV/K or more up to 10²⁰ per cm³ at 300 K, up to 10²¹ at 600 K and up to 10²¹ at 900 K, and the second set's often at heavier doping and lower temperature too. Those values, of which some even have their sign reversed, hang on the overlap, and on giving electrons and holes the same relaxation time.", "The undoped values hang on the overlap, and the coefficient above all on the assumption that electrons and holes have the same relaxation time.", "The highest power factor is sought among the dopings of 10¹⁷ to 10²¹ per cm³ that give the coefficient the carriers' own sign, and leave the Fermi level within 0.5 eV of the overlap. At 300, 600 and 900 K it is still rising at one of those limits. At 300, 600 and 900 K its coefficient is under 100 μV/K in size, so the carriers' own conduction of heat would leave a poor thermoelectric."]}, "run_times": {"this_property": ["r²SCAN+SOC single point with band energies, 15 runs (12 atoms, 250 k-points): from 14 s (bands at 4 k-points) to 49 s (bands at 67 k-points) on 16 vCPUs (AMD EPYC), summing to 8.0 min.", "Gaussian-process model of a hybrid's correction to the bands, 3 runs: 2 to 4 s each on 4 vCPUs (Intel Xeon), summing to 8 s.", "HSE06+SOC single point with band energies, 5 runs (12 atoms, 3×3×3 k-mesh, bands at 6 k-points, light settings): 3.1 to 4.5 min each on 32 vCPUs (AMD EPYC), summing to 19 min.", "BoltzTraP2, band interpolation and Boltzmann transport (12 atoms, 12 bands, 637 irreducible k-points): 18 s on 4 vCPUs (Intel Xeon).", "BoltzTraP2, band interpolation and search for valleys (12 atoms, 12 bands, 637 irreducible k-points): 14 s on 4 vCPUs (Intel Xeon).", "Together these used 12 vCPU-hours."]}}